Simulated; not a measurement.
{"property": "adsorption energy beyond DFT", "adsorbate": "AlMe3", "adsorbate_name": "trimethylaluminium", "adsorbate_formula": "C3H9Al", "surface": "Ru(0001), with a full layer of H in fcc hollows", "series": ["Adsorption of the methylaluminium chlorides on Ru(0001), with a full layer of H in fcc hollows, changing the number of Cl", "Adsorption of compounds of Al on Ru(0001), with a full layer of H in fcc hollows, changing the ligands", "Adsorption of the compounds MMe3 on Ru(0001), with a full layer of H in fcc hollows, changing the central atom M", "Adsorption of AlMe3 on Ru(0001), changing how the surface is ended"], "definition": "The energy of the slab with one adsorbate, less those of the relaxed clean slab and the free adsorbate, so that a negative one means binding. It has no zero-point, thermal or spin–orbit term.", "slab": "The slab was cut from the bulk crystal, with 4 atomic layers. The lowest 2 are held at the bulk's places. Its cell has 64 Ru and 16 H, and one adsorbate on one side, which is 0.99 per nm².", "structures": "A value beyond DFT is from single points on r²SCAN+rVV10's lattice and structures, and not at its own minimum. The structure with the adsorbate is the lowest found in which it stays whole, from poses that learned potentials proposed. No atom of it is within bonding distance of the surface, and it has no ordinary hydrogen bond.", "methods": {"RPA": "Exact exchange and the RPA's correlation on PBEsol's orbitals, with PAW, cutoffs of 570 eV for the orbitals and 200 eV for the response, and the DFT code's own corrections for that cutoff and for the mesh. It takes the whole slab, without spin, in a cell 24 Å high, with a shifted 2×2 mesh, and the free adsorbate in a box. The slab has Fermi–Dirac smearing of 0.1 eV.", "the functionals": "Plane-wave PAW DFT, with a dipole correction and Gaussian smearing of 0.2 eV, extrapolated to none. r²SCAN+rVV10 relaxed the slabs at a cutoff of 570 eV with a shifted 2×2 mesh, and their energies are single points with a shifted 3×3 mesh. rev-vdW-DF2 and vdW-DF2 each relaxed the lowest structure and its references again, with no search of its own (so a looser form may be lower in it) and with the slab scaled to its own lattice, at 510 eV (570 for vdW-DF2). The free adsorbate is in a box, at Γ with 0.01 eV of smearing, relaxed from a conformer that the learned potential OrbMol chose. The DFT code's cutoffs are the middle of a smooth edge, and its single points have its search for lower electronic states. The slab's runs have no spin."}, "known_errors": {"beyond DFT": "This sort of face and adsorbate is unchecked against measurements. Against 16 measured energies of NH₃ and small organic molecules on Cu, Ag, Au and Pt, RPA erred by 0.12 eV (18%) on average, and missed our marks for changes between like cases; r²SCAN+rVV10 erred by 0.22 eV (31%) in the same cases. In tests of convergence alone, a finer mesh or a higher response cutoff moved the RPA by 0.01 eV (1%) on average.", "the functionals": "This sort of face wasn't checked against measurements. On others r²SCAN+rVV10 mostly bound small adsorbates too strongly, with mean errors of 23% for atoms, radicals and CO on bare metals, 31% for other molecules there and 41% on bare conducting compounds. Against the RPA on its own structures, on Cu, Ru, Mo and TiN, r²SCAN+rVV10 bound molecules more strongly by 0.42 eV on average (44%, in 38 cases), and atoms and radicals by 0.45 eV (12%, in 17). rev-vdW-DF2 did so by 21% and 13%. In 70 random cases, two searches that were at least as thorough as this one differed by over 0.05 eV in five (by up to 1.2 eV, or about 50%), and in a sixth only one of them found a minimum with the molecule whole. So a lower structure is missed in a few per cent or more. In 25 cases, 1.3 to 2 times the area moved the energy by 0.02 eV on average (1%), and 0.19 at most. On ten metallic faces two more held layers moved CO's and O's energies by 0.06 eV on average (2%), and by 0.13 at most."}, "notes": ["The energies count from a single molecule, but its vapour can be largely dimers or larger clusters, from which it would bind less strongly."], "adsorption_energy_eV": {"RPA": -0.38, "r²SCAN+rVV10": -0.61, "rev-vdW-DF2": -0.5, "vdW-DF2": -0.47}, "agreement": "All the methods agree on the sign.", "structure": {"about": "In Å, from the slab's nearest atom, with z along the outward normal.", "cell_ang": [[10.788, 0.0, 0.0], [-5.394, 9.343, 0.0], [0.0, 0.0, 28.0]], "adsorbate": ["Al 0.01 -0.08 2.43", "C 1.95 0.09 2.67", "H 2.52 -0.76 2.29", "H 2.13 0.13 3.76", "H 2.39 1.00 2.26", "C -1.11 1.52 2.67", "H -0.64 2.44 2.31", "H -1.24 1.65 3.76", "H -2.11 1.45 2.24", "C -0.82 -1.84 2.67", "H -1.84 -1.90 2.30", "H -0.25 -2.67 2.24", "H -0.86 -2.02 3.75"], "nearest_atoms_of_the_slab": ["H 0.00 0.00 0.00", "H -1.36 -2.34 -0.05", "H -1.36 2.35 -0.05", "H 2.71 0.01 -0.05", "H -2.71 0.00 -0.03", "H 1.35 -2.34 -0.03", "H 1.35 2.34 -0.03", "H 0.00 -4.67 -0.03", "H -4.05 2.34 -0.03", "H 4.04 2.34 -0.03", "H 4.05 -2.33 -0.02", "H -4.05 -2.33 -0.02", "H 0.00 4.68 -0.02", "Ru -1.35 0.78 -1.06", "Ru 2.69 -1.55 -1.06", "Ru 1.34 0.79 -1.06", "Ru 0.00 -1.55 -1.06", "Ru -2.71 -1.55 -1.06", "Ru 0.00 3.12 -1.06", "Ru -1.35 -3.89 -1.06", "H -2.70 -4.67 -0.02", "Ru 4.05 0.78 -1.06", "Ru -2.70 3.12 -1.06", "H 5.39 0.00 -0.02", "H -2.70 4.68 -0.02", "Ru 1.35 -3.89 -1.06", "Ru -4.05 0.78 -1.06"]}, "run_times": ["the RPA on PBEsol's orbitals, in the DFT code, 2 runs (80 to 93 atoms): 182 to 194 s each on one H200.", "the RPA on PBEsol's orbitals, for the free adsorbate, in the DFT code (13 atoms): 27 s on one H100."]}